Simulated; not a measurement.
{"formula": "BaTe", "space_group": "Fm-3m", "property": "relaxed structure and formation energy", "method": {"name": "r²SCAN+rVV10", "program": "dft", "known_error": "On compounds with a large volume per atom in our tests, it missed measured formation enthalpies by 0.06 eV per atom and volumes by 1.7% on average. Its competing phases and elements may have used any of our builds. Put on one zero, their energies agreed within 0.13 meV per atom in nine of ten, but about one magnetic run in fifty ended in another state."}, "notes": ["A learned potential took the relaxation's first steps, and DFT finished it. No distortion of lower symmetry was looked for, except any that an order of spins or orbitals brings, so the crystal may be unstable against one.", "The values with spin–orbit coupling rest on a further run, with no atom moved. All the others leave it out.", "The hull is built from a list of measured and predicted phases of these elements, in the same method. Most of those were relaxed by a learned potential and then loosely by DFT, which in a few left the potential's cell as it was.", "The formation energy is relative to bcc Ba and trigonal Te.", "The gap in r²SCAN+rVV10 is typically 20 to 30% too narrow, by our tests.", "With spin–orbit coupling a gap in r²SCAN+rVV10 is usually too narrow, so it needn't be nearer the real one than the gap without."], "values": {"formation_energy_eV_per_atom": -2.114, "energy_above_hull_meV_per_atom": 0, "cohesive_energy_eV_per_atom": 4.48, "band_gap_eV": 1.91, "gap_is_direct": false, "least_direct_gap_eV": 2.28, "density_g_per_cm3": 5.1, "volume_Å3_per_atom": 43.17, "magnetic_order": "none", "formation_energy_with_spin_orbit_eV_per_atom": -2.107, "band_gap_with_spin_orbit_eV": 1.65, "least_direct_gap_with_spin_orbit_eV": 2.01, "dimensions_of_bonding": 3, "is_polar": false, "nearest_neighbours_Å": {"Ba–Te": 3.51}, "neighbours": {"Ba": "6 Te at 3.51 Å [BaTe₆ octahedron]", "Te": "6 Ba at 3.51 Å"}, "lowest_mixture_of_other_formulas": [{"formula": "Ba6Te5", "space_group": "C2/m", "share_of_atoms": 0.688, "formation_energy_eV_per_atom": -1.876, "structure_is_from": "Alexandria"}, {"formula": "Ba2Te3", "space_group": "P-1", "share_of_atoms": 0.312, "formation_energy_eV_per_atom": -1.632, "structure_is_from": "Alexandria"}], "energy_above_that_mixture_meV_per_atom": -314}, "measured": ["Measured at an unlisted temperature: a = 6.986 Å (Wyckoff, Crystal Structures, volume 1, 1963; COD 9008602). The relaxed volume is 1.3% larger.", "The measured bulk modulus is 29.4 GPa (quoted by Bouhemadou et al., 2006).", "Measured: cohesive energy 707 kJ/mol (heats of formation).", "Measured: cohesive energy 707 kJ/mol, or 3.66 eV per atom (heats of formation).", "Measured: density 5.13 g/cm³ (298 K).", "Measured: formation enthalpy -266 kJ/mol (NaCl type (B1), 298 K).", "Measured: formation enthalpy -269.6 kJ/mol.", "Measured: volume 42.62 Å³/atom (diffraction)."], "structure": {"cell": {"a": 7.016}, "sites": [["Ba", "4a", 0, 0, 0], ["Te", "4b", 0.5, 0.5, 0.5]], "relaxed_in": "r²SCAN+rVV10", "before_relaxation": {"source": "a measured one from the Crystallography Open Database", "space_group": "Fm-3m", "cell": {"a": 6.986}, "sites": [["Ba", "4a", 0, 0, 0], ["Te", "4b", 0.5, 0.5, 0.5]]}}, "notes_on_the_results": {"notes": ["Through its 6 Te, Ba shares edges with 12 Ba, and corners with 6 Ba (Ba–Te–Ba 180°).", "Learned potentials relaxed some other structures of this formula and put them higher, and DFT didn't calculate them. The nearest are in space groups Pm-3m and P6_3/mmc, and are estimated to lie about 145 and 180 meV per atom higher.", "The relaxed crystal is itself among the listed phases, one from the Materials Project, and the Materials Project or the COD lists a sample in its space group.", "No moments survive from a start with parallel spins.", "The band gap is indirect, from Γ to X. The least direct gap lies at X."]}, "run_times": {"relaxation_and_ground_state": ["r²SCAN+rVV10 single point, 2 runs (2 atoms): 2 s (4×4×4 k-mesh) and 5 s (5×5×5 k-mesh, spin-polarised) on 4 vCPUs (AMD EPYC).", "r²SCAN+rVV10 relaxation, 2 runs (2 atoms): 4 s (432 k-points, 3 steps) and 5 s (5×5×5 k-mesh, 4 steps) on 4 vCPUs (AMD EPYC).", "r²SCAN+rVV10 single point with band energies, 3 runs (2 atoms, 5×5×5 k-mesh): from 2 s (bands at 6 k-points) to 6 s (bands at 47 k-points) on 4 vCPUs (AMD EPYC), summing to 11 s.", "r²SCAN+rVV10+SOC single point with band energies, 2 runs (2 atoms, 4×4×4 k-mesh): 3 s (bands at 8 k-points) and 3 s (with a search for the band edges over many further k-points) on 4 vCPUs (AMD EPYC).", "Together these used 2.2 vCPU-minutes."]}}